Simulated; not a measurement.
{"formula": "ScTiNiCu", "space_group": "F-43m", "property": "relaxed structure and formation energy", "method": {"name": "r²SCAN", "program": "dft", "known_error": "On alloys and other crystals with few anions or none in our tests, it missed measured formation enthalpies by 0.05 eV per atom and volumes by 1.5% on average. Its competing phases and elements may have used any of our builds. Put on one zero, their energies agreed within 0.13 meV per atom in nine of ten, but about one magnetic run in fifty ended in another state."}, "notes": ["A learned potential took the relaxation's first steps, and DFT finished it. No distortion of lower symmetry was looked for, except any that an order of spins or orbitals brings, so the crystal may be unstable against one.", "The hull is built from a list of measured and predicted phases of these elements, in the same method. Most of those were relaxed by a learned potential and then loosely by DFT, which in a few left the potential's cell as it was.", "In our tests the cohesive energies of 22 transition metals missed by 0.4 eV per atom on average, and a compound carries its elements' errors in proportion.", "The states at the Fermi level are averaged over about 0.1 eV.", "Our list of phases has no other structure of this formula, so none was compared.", "This is the lowest state found from five collinear starts."], "structure": {"cell": {"a": 6.213}, "sites": [["Sc", "4a", 0, 0, 0], ["Ti", "4b", 0.5, 0.5, 0.5], ["Ni", "4c", 0.25, 0.25, 0.25], ["Cu", "4d", 0.75, 0.75, 0.75]], "relaxed_in": "r²SCAN", "before_relaxation": {"source": "a calculated one from the Open Quantum Materials Database", "space_group": "F-43m", "cell": {"a": 6.229}, "sites": [["Sc", "4a", 0, 0, 0], ["Ti", "4b", 0.5, 0.5, 0.5], ["Ni", "4c", 0.25, 0.25, 0.25], ["Cu", "4d", 0.75, 0.75, 0.75]]}}, "values": {"formation_energy_eV_per_atom": -0.231, "energy_above_hull_meV_per_atom": 104, "cohesive_energy_eV_per_atom": 4.55, "band_gap_eV": 0.0, "states_at_fermi_level_per_eV_per_atom": 0.91, "unenhanced_sommerfeld_coefficient_mJ_per_K2_per_mol_of_atoms": 2.14, "density_g_per_cm3": 5.96, "volume_Å3_per_atom": 14.99, "magnetic_order": "none", "dimensions_of_bonding": 3, "is_polar": false, "nearest_neighbours_Å": {"Sc–Cu": 2.69, "Sc–Ni": 2.69, "Ti–Ni": 2.69}, "neighbours": {"Sc": "4 Ni at 2.69 Å, 4 Cu at 2.69 Å and 6 Ti at 3.11 Å", "Ti": "4 Ni at 2.69 Å, 4 Cu at 2.69 Å and 6 Sc at 3.11 Å", "Ni": "4 Sc at 2.69 Å, 4 Ti at 2.69 Å and 6 Cu at 3.11 Å", "Cu": "4 Sc at 2.69 Å, 4 Ti at 2.69 Å and 6 Ni at 3.11 Å"}, "lowest_mixture_of_other_formulas": [{"formula": "ScCu", "space_group": "Pm-3m", "share_of_atoms": 0.5, "formation_energy_eV_per_atom": -0.27, "structure_is_from": "the Materials Project"}, {"formula": "TiNi", "space_group": "Cmcm", "share_of_atoms": 0.5, "formation_energy_eV_per_atom": -0.4, "structure_is_from": "the Materials Project"}], "energy_above_that_mixture_meV_per_atom": 104}, "notes_on_the_results": {"notes": ["The formation energy is relative to hcp Sc (ferromagnetic in r²SCAN, unlike the real metal; the moments lower that metal by about 40 meV per Sc atom), ω-Ti (lower in r²SCAN than its usual form), ferromagnetic fcc Ni and fcc Cu."]}, "run_times": {"relaxation_and_ground_state": ["The learned potential PET-OMat, first guess at the structure, which DFT may not use (4 atoms): 13 s on 4 vCPUs (Intel Xeon).", "r²SCAN single point, 7 runs: from 5 s (4 atoms, 8×8×8 k-mesh, light settings) to 21 s (8 atoms, 256 k-points, spin-polarised, light settings) on 4 vCPUs, summing to 71 s.", "r²SCAN relaxation, 3 runs (4 atoms, 4 steps): from 10 s (9×9×9 k-mesh, spin-polarised) to 20 s (15×15×15 k-mesh) on 4 vCPUs (AMD EPYC), summing to 48 s.", "r²SCAN relaxation, 2 runs (4 atoms, 15×15×15 k-mesh, spin-polarised, 4 steps): 13 to 14 s each on 16 vCPUs (AMD EPYC).", "r²SCAN single point with band energies (4 atoms, 9×9×9 k-mesh, bands at 132 k-points): 6 s on 4 vCPUs (AMD EPYC).", "Together these used 16 vCPU-minutes."]}}